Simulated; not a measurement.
{"formula": "V2O5", "space_group": "Pmmn", "property": "relaxed structure and ground state", "method": {"name": "r²SCAN", "program": "ABINIT 10.8.3", "in_general": "The crystal is relaxed with density functional theory in ABINIT, a plane-wave PAW code, using r²SCAN, a meta-GGA functional, with spin. DFT starts from a learned potential's guess (PET-MAD or PET-OMat) where that lies near the starting structure, and from the starting structure too where the guess goes far. A few collinear magnetic orders are tried wherever a moment survives, and the relaxation keeps the starting symmetry unless such an order lowers it. All this is at 0 K, for perfectly ordered crystals, without zero-point energy, spin–orbit coupling, a Hubbard U or long-range dispersion forces. ABINIT's PAW files are the JTH set, which was made with PBE.", "caveats": ["With this program's PAW files, the formation energies of some oxides, nitrides and fluorides lay 0.04 to 0.07 eV per atom from another program's in tests."]}, "structure": {"origin_choice": 2, "cell": {"a": 3.549, "b": 11.578, "c": 4.325}, "sites": [["V", "4e", 0.25, 0.1017, 0.1113], ["O", "2a", 0.25, 0.25, 1.006], ["O", "4e", 0.25, 0.1037, 0.4785], ["O", "4e", 0.25, 0.5684, 0.9949]], "relaxed_in": "r²SCAN", "starting_structure": "a measured one from the Crystallography Open Database", "before_relaxation": {"space_group": "Pmmn", "origin_choice": 2, "cell": {"a": 3.564, "b": 11.512, "c": 4.368}, "sites": [["V", "4e", 0.25, 0.1012, 0.1083], ["O", "2a", 0.25, 0.25, 0.999], ["O", "4e", 0.25, 0.1043, 0.469], ["O", "4e", 0.25, 0.5689, 0.997]]}}, "values": {"volume_Å3_per_atom": 12.69, "density_g_per_cm3": 3.4, "formation_energy_eV_per_atom": -2.417, "band_gap_eV": 2.08, "least_direct_gap_eV": 2.36, "magnetic_order": "none"}, "measured": ["Measured at 292 K: a = 3.564 Å, b = 11.512 Å and c = 4.368 Å (Enjalbert and Galy, Acta Crystallographica C, 1986; COD 2020756). The relaxed volume is 0.8% smaller. In the measured cell, the relaxed fractional coordinates put every atom within 0.05 Å of its measured place."], "notes_on_the_results": {"notes": ["Relaxed V₂O₅: space group Pmmn, 14 atoms in the primitive cell, 12.69 Å³ per atom, 3.40 g/cm³", "Neighbours: V has 5 O at 1.59 to 2.03 Å [distorted VO₅ square pyramid; 1 more O at 2.74 Å]. O1 has 2 V at 1.78 Å (150° apart). O2 has 1 V at 1.59 Å. O3 has 3 V (2 at 1.87 and 1 at 2.03 Å). The shortest V–V distance is 3.10 Å.", "The strongest bonds, judged by their lengths, form layers, and the shortest contact between those is V–O at 2.74 Å. The longer bonds between the layers would make it count as three-dimensional if all were about 0.1 Å shorter, so calling it layered says little about how firmly the layers hold.", "Formation energy: −2.417 eV per atom, from bcc V (space group Im-3m) and O₂ molecules.", "Magnetism: no moments survive from a start with parallel spins.", "Band gap (r²SCAN): 2.08 eV, indirect, from a point near k = (0.45, 0, 0.5) to Γ. The least direct gap is 2.36 eV, at the zone-boundary point k = (0, 0, 0.5). Here k is in the reciprocal axes of the conventional cell."]}, "run_times": {"this_calculation": ["ABINIT, r²SCAN single point (14 atoms, 24 k-points, spin-polarised, light settings): 4.3 min on 16 vCPUs (AMD EPYC).", "The learned potential PET-OMat, finite-difference Hessian to precondition DFT's relaxation, 3 runs (14 atoms): 10 to 11 s each on 4 vCPUs, summing to 32 s.", "ABINIT, r²SCAN relaxation, 3 runs (14 atoms): from 7.7 min (32 k-points, 3 steps) to 22 min (24 k-points, 9 steps) on 16 vCPUs (AMD EPYC), summing to 39 min.", "ABINIT, r²SCAN single point with band energies (14 atoms, 48 k-points, bands at 109 k-points): 4.8 min on 16 vCPUs (AMD EPYC).", "Together these used 13 vCPU-hours."]}}